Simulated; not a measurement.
{"material": "amorphous Ge₃₃Te₆₁Se₆", "nominal_atomic_percent": {"Ge": 33.0, "Se": 6.0, "Te": 61.0}, "how_its_cells_were_made": "A learned potential (a NEP) cooled 6 melts of about 100 atoms (starting temperature 1200 K) at 0.7 to 2.1 K/ps, under 0.3 GPa, and another, PET-MAD, annealed them. VASP, in r²SCAN+rVV10 without spin, then relaxed each glass's atoms and volume at 0 K. The melts were cooled under a load, which was chosen to bring six trial glasses near their measured densities. So fast a quench leaves more disorder than a real glass has, and the composition may really crystallise or unmix.", "cell": "Number 3 of 6. One cell's values scatter about the glass's.", "atoms_in_the_cell": {"Ge": 33, "Se": 6, "Te": 61}, "structure": {"method": "A learned potential's quench, last relaxed in r²SCAN+rVV10 by our DFT code.", "cubic_cell_side_angstrom": 14.827, "positions_angstrom": {"Ge": [[10.06, 13.91, 13.69], [0.54, 4.04, 0.2], [1.78, 11.18, 0.26], [11.21, 12.55, 2.32], [5.72, 0.85, 7.5], [12.95, 7.16, 14.68], [10.52, 4.69, 13.31], [10.46, 1.21, 1.74], [3.72, 14.05, 14.69], [9.07, 6.95, 5.61], [2.35, 3.7, 5.54], [4.49, 10.19, 12.73], [9.8, 3.26, 5.11], [6.52, 4.44, 4.36], [11.6, 10.25, 6.69], [1.3, 1.65, 12.11], [2.43, 2.03, 8.86], [3.08, 14.35, 5.09], [2.28, 12.33, 11.24], [3.91, 4.19, 12.26], [8.17, 11.3, 5.68], [2.11, 7.93, 6.8], [11.81, 2.46, 9.78], [7.63, 13.06, 1.86], [14.3, 5.25, 11.68], [13.09, 1.42, 6.71], [12.99, 13.92, 11.56], [4.77, 0.85, 3.87], [8.74, 8.84, 9.0], [9.82, 5.65, 2.01], [5.85, 1.03, 11.01], [5.6, 7.95, 12.37], [0.85, 2.05, 3.11]], "Se": [[7.23, 0.24, 9.23], [9.36, 14.22, 3.15], [3.54, 0.62, 10.63], [12.65, 4.61, 9.33], [1.33, 1.16, 5.49], [0.57, 6.18, 13.76]], "Te": [[12.99, 13.57, 4.14], [14.11, 10.4, 6.02], [2.93, 2.62, 14.15], [10.23, 2.39, 11.91], [5.31, 7.23, 9.83], [4.91, 11.98, 10.86], [4.14, 13.61, 7.32], [2.31, 12.23, 3.81], [12.23, 14.26, 0.25], [1.54, 13.84, 1.65], [8.35, 10.56, 10.94], [14.52, 7.67, 5.71], [8.36, 1.0, 14.3], [5.2, 8.53, 4.58], [2.02, 4.31, 10.4], [1.67, 9.06, 2.03], [0.99, 12.5, 8.99], [11.18, 5.56, 4.59], [14.43, 7.53, 10.04], [6.88, 9.73, 7.35], [13.55, 11.54, 10.31], [9.04, 11.62, 14.49], [11.83, 6.67, 12.15], [11.05, 12.27, 8.23], [7.41, 6.82, 3.31], [12.66, 8.12, 2.89], [10.49, 8.29, 1.18], [4.29, 6.26, 13.83], [3.19, 10.19, 6.12], [6.31, 11.78, 3.91], [1.9, 9.93, 12.37], [8.02, 4.59, 6.68], [11.87, 4.29, 0.74], [4.17, 7.9, 2.01], [6.98, 1.06, 5.25], [2.08, 8.44, 9.41], [0.2, 4.52, 4.06], [8.22, 5.54, 14.35], [13.83, 2.76, 13.19], [10.54, 1.72, 7.62], [13.64, 10.6, 1.94], [4.65, 3.15, 7.85], [5.78, 0.24, 1.58], [13.92, 4.1, 6.99], [4.56, 11.37, 0.28], [6.35, 3.5, 11.62], [10.9, 10.47, 12.5], [7.94, 6.44, 9.67], [8.35, 3.25, 2.64], [13.9, 0.85, 9.68], [6.55, 14.1, 12.85], [10.16, 10.07, 4.51], [10.28, 14.08, 11.08], [3.66, 3.11, 3.18], [12.58, 1.46, 3.73], [11.1, 8.11, 8.14], [9.08, 13.49, 6.7], [1.06, 13.82, 13.06], [4.06, 6.27, 6.0], [13.42, 9.98, 14.05], [8.1, 8.14, 13.06]]}}, "density": {"method": "The volume that VASP's r²SCAN+rVV10 gave after the learned potential's quench.", "known_error": "It was about 4% under the measured density in 32 chalcogenide glasses and films.", "g_per_cm3": 5.43}, "thermal_conductivity": {"method": "Calculated by the harmonic theory of Allen and Feldman, in r²SCAN+rVV10 without spin, by our plane-wave PAW DFT code. That relaxed the cell's atoms again at its volume, to 0.003 eV/Å, and found its force constants by perturbation theory, at 300 eV and Γ. They were interpolated to 4×4×4 wavevectors. The long-ranged forces of the Born charges are left out in this cell, where the filled and empty levels at that k-point, which may be a defect's, lie within 0.5 eV, and the levels there are smeared by 0.05 eV. A mode's diffusivity sums its couplings to the others by the heat flux, and we gave that sum's delta function a Gaussian's standard deviation of 0.29 meV, which is four spacings of the lower half of the modes. The modes have Bose–Einstein statistics, and the structure is frozen at every temperature. Anharmonicity, the long free paths of sound waves, any electrons' heat and a film's interfaces are left out.", "known_error": "It usually reads low, and it failed its check on changes. For about 35 chalcogenide glasses and films at room temperature, it gave a median of about 0.75 of the measured value, and 0.6 to 1.15 for eight in ten. Most bulk selenides read about 0.7, as did Ge₂Sb₂Te₅, the best-measured film, while one laboratory's films and two Te-rich glasses mostly read high. It followed the changes among bulk Ge–Ga–Se glasses, but among like tellurides it did worse than assuming none. Other temperatures are unchecked, and many such glasses soften or crystallise below 600 K.", "at_300_k_w_per_m_k": 0.153, "along_x_y_and_z_at_300_k_w_per_m_k": [0.158, 0.139, 0.162], "by_temperature_w_per_m_k": {"100 K": 0.144, "150 K": 0.149, "200 K": 0.151, "250 K": 0.152, "300 K": 0.153, "400 K": 0.154, "500 K": 0.154, "600 K": 0.154}}, "notes_on_the_results": {"remarks": ["1 of the 6 melts showed Bragg peaks at first, and ended amorphous only when cooled again, faster."]}, "run_times": ["r²SCAN+rVV10 relaxation, perturbation theory and Allen–Feldman sums in our DFT code (100 atoms): 3,132 s on 16 vCPUs (AMD EPYC)."]}